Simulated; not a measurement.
{"formula": "Al7C3N3", "space_group": "P6_3mc", "property": "Raman spectrum", "method": {"name": "harmonic modes at Γ, from force constants by perturbation theory in r²SCAN", "program": "The DFT code, with our own scripts for the modes and their symmetries", "known_error": "In our tests on 8 metals, half of 23 measured Raman lines were met within 2.1%, but three were 13 to 15% off."}, "notes": ["Only a few kinds of bond are examined in naming a mode's motion, so it may also stretch others.", "The lines' areas aren't calculated.", "The k-points can move a metal's low modes far: in our tests a denser mesh raised one by half in one metal, and made a large imaginary one real in another."], "caution": "Some of these results are doubtful; see the notes after them.", "values": {"lines_allowed_by_symmetry": 37, "strongest_line_cm-1": null, "strongest_line_percent_of_area": null, "strongest_line_efficiency_1e-9_per_cm_per_sr": null, "total_efficiency_1e-9_per_cm_per_sr": null, "lines": [{"frequency_cm-1": 58, "symmetry": "E2", "kinetic_energy_and_motion": "Al 70%, C 17%"}, {"frequency_cm-1": 63, "symmetry": "E2", "kinetic_energy_and_motion": "Al 73%, N 16%"}, {"frequency_cm-1": 107, "symmetry": "E1", "kinetic_energy_and_motion": "Al 75%, C 21%"}, {"frequency_cm-1": 127, "symmetry": "E1", "kinetic_energy_and_motion": "Al 69%, N 29%"}, {"frequency_cm-1": 157, "symmetry": "E2", "kinetic_energy_and_motion": "Al 74%"}, {"frequency_cm-1": 170, "symmetry": "E2", "kinetic_energy_and_motion": "Al 71%, N 24%"}, {"frequency_cm-1": 187, "symmetry": "E1", "kinetic_energy_and_motion": "Al 74%, N 18%"}, {"frequency_cm-1": 210, "symmetry": "E1", "kinetic_energy_and_motion": "Al 73%, N 24%"}, {"frequency_cm-1": 213, "symmetry": "A1", "kinetic_energy_and_motion": "Al 77%"}, {"frequency_cm-1": 214, "symmetry": "E2", "kinetic_energy_and_motion": "Al 74%, N 23%"}, {"frequency_cm-1": 228, "symmetry": "A1", "kinetic_energy_and_motion": "Al 75%, N 18%"}, {"frequency_cm-1": 285, "symmetry": "E2", "kinetic_energy_and_motion": "Al 72%, C 27%"}, {"frequency_cm-1": 285, "symmetry": "E1", "kinetic_energy_and_motion": "Al 72%, C 27%"}, {"frequency_cm-1": 302, "symmetry": "E1", "kinetic_energy_and_motion": "Al 99%"}, {"frequency_cm-1": 302, "symmetry": "E2", "kinetic_energy_and_motion": "Al 99%"}, {"frequency_cm-1": 369, "symmetry": "A1", "kinetic_energy_and_motion": "Al 89%"}, {"frequency_cm-1": 399, "symmetry": "A1", "kinetic_energy_and_motion": "Al 83%"}, {"frequency_cm-1": 464, "symmetry": "E1", "kinetic_energy_and_motion": "N 68%, Al 32%; stretches Al–N"}, {"frequency_cm-1": 464, "symmetry": "E2", "kinetic_energy_and_motion": "N 68%, Al 32%; stretches Al–N"}, {"frequency_cm-1": 481, "symmetry": "A1", "kinetic_energy_and_motion": "Al 76%, C 18%"}, {"frequency_cm-1": 503, "symmetry": "E2", "kinetic_energy_and_motion": "N 71%, Al 29%; stretches Al–N"}, {"frequency_cm-1": 503, "symmetry": "E1", "kinetic_energy_and_motion": "N 71%, Al 29%; stretches Al–N"}, {"frequency_cm-1": 514, "symmetry": "E1", "kinetic_energy_and_motion": "N 64%, Al 32%; stretches Al–N"}, {"frequency_cm-1": 514, "symmetry": "E2", "kinetic_energy_and_motion": "N 64%, Al 32%; stretches Al–N"}, {"frequency_cm-1": 528, "symmetry": "E2", "kinetic_energy_and_motion": "C 78%, Al 17%; stretches Al–C"}, {"frequency_cm-1": 528, "symmetry": "E1", "kinetic_energy_and_motion": "C 78%, Al 17%; stretches Al–C"}, {"frequency_cm-1": 555, "symmetry": "A1", "kinetic_energy_and_motion": "Al 76%"}, {"frequency_cm-1": 623, "symmetry": "A1", "kinetic_energy_and_motion": "C 62%, Al 29%; stretches Al–C"}, {"frequency_cm-1": 716, "symmetry": "A1", "kinetic_energy_and_motion": "C 40%, N 38%, Al 22%; stretches Al–C and Al–N"}, {"frequency_cm-1": 785, "symmetry": "A1", "kinetic_energy_and_motion": "N 56%, Al 29%; stretches Al–N"}, {"frequency_cm-1": 793, "symmetry": "E2", "kinetic_energy_and_motion": "C 71%, Al 29%; stretches Al–C"}, {"frequency_cm-1": 793, "symmetry": "E1", "kinetic_energy_and_motion": "C 71%, Al 29%; stretches Al–C"}, {"frequency_cm-1": 818, "symmetry": "A1", "kinetic_energy_and_motion": "N 49%, C 29%, Al 22%; stretches Al–N and Al–C"}, {"frequency_cm-1": 827, "symmetry": "E2", "kinetic_energy_and_motion": "C 71%, Al 29%; stretches Al–C"}, {"frequency_cm-1": 827, "symmetry": "E1", "kinetic_energy_and_motion": "C 71%, Al 29%; stretches Al–C"}, {"frequency_cm-1": 838, "symmetry": "A1", "kinetic_energy_and_motion": "C 39%, N 37%, Al 24%; stretches Al–C and Al–N"}, {"frequency_cm-1": 861, "symmetry": "A1", "kinetic_energy_and_motion": "C 39%, N 35%, Al 26%; stretches Al–C and Al–N"}], "optical_modes_by_where_symmetry_allows_them": {"Raman": "13E2", "Raman and infrared": "12A1 + 12E1", "neither Raman nor infrared": "13B1"}}, "structure": {"cell": {"a": 3.232, "c": 31.858}, "sites": [["Al", "2a", 0, 0, 0], ["Al", "2a", 0, 0, 0.1302], ["Al", "2a", 0, 0, 0.2807], ["Al", "2b", "1/3", "2/3", 0.0726], ["Al", "2b", "1/3", "2/3", 0.2019], ["Al", "2b", "1/3", "2/3", 0.3589], ["Al", "2b", "1/3", "2/3", 0.9206], ["C", "2a", 0, 0, 0.0601], ["C", "2a", 0, 0, 0.3888], ["C", "2b", "1/3", "2/3", 0.1409], ["N", "2a", 0, 0, 0.2231], ["N", "2b", "1/3", "2/3", 0.3012], ["N", "2b", "1/3", "2/3", 0.9773]], "relaxed_in": "r²SCAN", "starting_structure": "a measured one from the Crystallography Open Database"}, "ground_state": {"method": "r²SCAN", "program": "dft", "energy_above_hull_meV_per_atom": 110, "magnetic_order": "none"}, "notes_on_the_results": {"notes": ["In r²SCAN the crystal has no gap, so any laser would be in resonance.", "A separate calculation of its harmonic spectrum, by frozen waves, found no imaginary mode at its own wavevectors."]}, "run_times": {"this_property": ["r²SCAN DFPT Γ-point phonons with their ground state (26 atoms, 450 k-points): 15 min on 16 vCPUs (AMD EPYC)."]}}